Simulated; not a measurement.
{"formula": "Zr2CN", "space_group": "P4/mmm", "property": "surface energy and work function", "of": {"face": "(1 1 0)", "termination": "Zr2CN, with Zr2CN at 2.33 Å beneath it as cut"}, "method": {"name": "r²SCAN on a slab", "program": "dft", "known_error": "In our r²SCAN tests, work functions were 0.2 eV too low on average and up to 0.7 (37 faces of 16 crystals), and five elements' mean surface energies within 21% of measurement; compounds' are untested."}, "notes": ["The surface stress is rough: in our test on one face of a metal, it went from 0.8 to 1.9 N/m with the mesh and the thickness.", "The cut breaks 37.1 Zr–Zr (3.29 Å), 9.3 Zr–C (2.33 Å) and 9.3 Zr–N (2.33 Å) bonds per nm², for the two new faces together.", "The slab is bare and stoichiometric. A learned potential (PET-OMat) chose its cut and starting positions, from which r²SCAN relaxed it. A reconstruction may have been missed, and no other thickness was tried."], "caution": "The crystal's structure or ground state is in some doubt; see the notes after the results.", "values": {"surface_energy_J_per_m2": 1.56, "work_function_eV": 2.86, "tensile_surface_stress_averaged_over_directions_N_per_m": 3.0, "outer_atoms_move_out_from_slab_middle_A": {"Zr": -0.11, "C": 0.04, "N": -0.07}}, "structure": {"cell": {"a": 3.289, "c": 4.642}, "sites": [["Zr", "1a", 0, 0, 0], ["Zr", "1d", 0.5, 0.5, 0.5], ["C", "1b", 0, 0, 0.5], ["N", "1c", 0.5, 0.5, 0]], "relaxed_in": "r²SCAN", "starting_structure": "a calculated one from the Open Quantum Materials Database", "slab": {"atoms": 28, "thickness_A": 16.3, "surface_cell": {"a": 4.64, "b": 4.65, "gamma": 90.0}}}, "ground_state": {"method": "r²SCAN", "program": "dft", "energy_above_hull_meV_per_atom": 9, "magnetic_order": "none"}, "notes_on_the_results": {"notes": ["The remaining notes are on the crystal's structure and ground state.", "The crystal lies 9 meV per atom above another structure of this formula, one from our own calculations in space group I4_1/amd."]}, "run_times": {"this_property": ["The learned potential PET-OMat, first guess at the structure, which DFT may not use (4 atoms): 8 s on 4 vCPUs (AMD EPYC).", "The learned potential PET-OMat, screening and relaxations of candidate slabs, 3 runs (at most 112 atoms): from 16 s (1 face) to 62 s (12 faces) on 16 vCPUs, summing to 1.9 min.", "r²SCAN relaxation in a fixed cell, 3 runs (cell with vacuum): from 12 s (12 atoms, 121 k-points, 4 steps) to 64 s (40 atoms, 48 k-points, 7 steps) on 16 vCPUs, summing to 1.9 min.", "r²SCAN single point, 3 runs: from 10 s (8 atoms, 2,160 k-points) to 50 s (40 atoms, 108 k-points, cell with vacuum) on 16 vCPUs, summing to 78 s.", "r²SCAN single point, 3 runs: from 13 s (4 atoms, 4,046 k-points) to 61 s (4 atoms, 4,032 k-points) on 4 vCPUs (Intel Xeon), summing to 1.8 min.", "Together these used 89 vCPU-minutes.", "These runs were for 3 cuts of its faces together."]}}